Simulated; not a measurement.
{"formula": "Ba6Ga2I3Br", "space_group": "C2/m", "property": "orbital make-up of the electronic states", "method": {"name": "r²SCAN+rVV10, with Löwdin's projections of the states", "program": "our DFT code", "known_error": "In our tests on 61 crystals, our DFT code and VASP agreed within 0.05 eV on a centre and 1 point on a share nine times in ten, but another choice of orbitals often changes a share by 10 to 60% of itself, and typically moves a centre by 0.1 eV, or by 0.3 for an early metal's d and 0.7 for a metal's p."}, "notes": ["Our DFT code projects the states on free atoms' orbitals, made orthogonal by Löwdin's method, and our own script averages over energy, so counts and shares are approximate.", "A shell's centre is the mean energy of the middle 80% of its filled states, over all its element's atoms, and its marks are the means around their 10% and 90% points. Its count includes its share of the bonds, so a formally empty shell has one too.", "Energies are from the Fermi level, and states are counted down to −17 eV. A shell may have gaps between its marks, so its centre is a mean and needn't be a level. Weight in a distant band can pull a mark far out, and the centre too.", "Densities of states are of both spins, and are converged to about 5%, except beside narrow peaks and in dips. Those at the Fermi level are averaged over about 0.1 eV, so beside a steep edge they take in its tail.", "The rest of the states lies in shells that aren't named, such as most elements' outer s, or in no orbital, as between the atoms. Most metals' empty p shells aren't projected on, so their neighbours' counts and shares take in part of that weight.", "The empty d shell of Ba is projected on for the shares, and not for the counts.", "The d shell of Ba is wide enough to take in part of the neighbours' states, so its weight at the Fermi level can be too high.", "These states are calculated without spin–orbit coupling, which would split Ba 5p, Br 4p and I 5p.", "The remaining notes are on the crystal's structure and ground state.", "Without a U, r²SCAN+rVV10 can turn an insulating oxide or halide with moments into a metal.", "r²SCAN+rVV10 can give a metal moments that are too large, or that the real one lacks, and can choose the wrong order."], "caution": "The crystal's structure or ground state is in some doubt; see the notes after the results.", "values": {"filled_shells": {"Ba 5p": {"electrons_per_atom": 6.0, "centre_eV": -14.52, "lower_mark_eV": -14.8, "upper_mark_eV": -14.2}, "Ga 4s": {"electrons_per_atom": 1.7, "centre_eV": -5.26, "lower_mark_eV": -6.0, "upper_mark_eV": -4.7}, "Ga 4p": {"electrons_per_atom": 3.5, "centre_eV": -0.57, "lower_mark_eV": -3.1, "upper_mark_eV": -0.2}, "I 5p": {"electrons_per_atom": 5.7, "centre_eV": -5.04, "lower_mark_eV": -5.5, "upper_mark_eV": -4.7}, "Br 4p": {"electrons_per_atom": 5.8, "centre_eV": -5.76, "lower_mark_eV": -5.9, "upper_mark_eV": -5.3}}, "states_at_the_fermi_level_per_eV_per_atom": 0.39, "mean_states_per_eV_per_atom_in_ranges_from_the_fermi_level": {"−1.5 to 0 eV": 0.56, "−0.3 to 0 eV": 0.73, "0 to 0.3 eV": 0.6, "0 to 1.5 eV": 0.63}, "shares_at_the_fermi_level_percent": {"Ba 5d": 60, "Ga 4p": 32, "I 5p": 1, "the rest": 7}, "states_at_the_fermi_level_per_eV_per_atom_of_its_element": {"Ba 5d": 0.47, "Ga 4s": 0.004, "Ga 4p": 0.75, "I 5p": 0.017, "Br 4p": 0.012}}, "structure": {"cell": {"a": 8.376, "b": 14.443, "c": 8.842, "beta": 108.26}, "sites": [["Ba", "4i", 0.2268, 0, 0.2164], ["Ba", "8j", 0.2458, 0.328, 0.2228], ["Ga", "4g", 0, 0.1689, 0], ["I", "2c", 0, 0, 0.5], ["I", "4h", 0, 0.3402, 0.5], ["Br", "2b", 0, 0.5, 0]], "relaxed_in": "r²SCAN+rVV10", "starting_structure": "a calculated one from the Alexandria database"}, "ground_state": {"method": "r²SCAN+rVV10", "program": "our DFT code", "energy_above_hull_meV_per_atom": 38, "magnetic_order": "ferrimagnetic", "kind_of_order_is_decided_in_this_method": false}, "notes_on_the_results": {"notes": ["Within 1.5 eV of the Fermi level the density of states, per eV and atom and averaged over about 0.1 eV, is highest (1.09) at −0.60 eV. It stays above half of that from −0.78 to −0.08 eV. Unaveraged, it is under 0.002, as in a gap or a very light band, from about −4.53 to −1.18 eV.", "The remaining notes are on the crystal's structure and ground state.", "In its magnetic order, a distortion strains the crystal by up to 0.2% and shifts atoms by up to 0.05 Å, which is averaged out in the structure that is given."]}, "run_times": {"this_property": ["Our DFT code, r²SCAN+rVV10 single point with density of states, 2 runs (24 atoms, 60 k-points, 378-point k-mesh for the density of states, spin-polarised): 20 to 23 min each on 16 vCPUs (Intel Xeon).", "Of these, the runs added for the analysis of the shells (methods run: r²SCAN+rVV10) used 6.0 vCPU-hours.", "Of these, the runs added for the analysis of the Fermi level (methods run: r²SCAN+rVV10) used 5.3 vCPU-hours.", "A calculation may also rest on runs that weren't added for it."]}}